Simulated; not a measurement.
{"formula": "Hg0.745Mg0.255S", "space_group": "F-43m", "property": "random alloy", "of": {"alloy": "Hg1-xMgxS", "x": 0.255}, "method": {"name": "r²SCAN+rVV10 on a special quasirandom cell of 110 atoms, at 0 K and without the entropy of mixing; the gap is HSE06's without spin–orbit coupling, self-consistent on one k-point, plus what a dense mesh adds in the end members, and with degenerate band edges averaged", "program": "The DFT code, and icet 4.0 for the arrangement", "known_error": "In our tests on 14 alloys of tetrahedral semiconductors, the gap (with spin–orbit coupling, where that was calculated) was on average 0.2 eV narrower than the measured one (mostly at low temperature); outside the nitrides the bowing was on average 0.1 eV off, and usually too small; and six alloys' interaction parameters lay on average 0.03 eV from those fitted to phase diagrams, usually above."}, "notes": ["The distances are means over each shared site's 4 nearest atoms.", "The formation energy is relative to solid Hg, hcp Mg and orthorhombic S₈."], "structure": {"cell": {"a": 5.828}, "sites": [[{"Hg": 0.745, "Mg": 0.255}, "4a", 0, 0, 0], ["S", "4c", 0.25, 0.25, 0.25]], "relaxed_in": "r²SCAN+rVV10", "starting_structure": "one between the relaxed HgS and MgS, both begun in the structure of HgS, which is a measured one from the Crystallography Open Database"}, "values": {"band_gap_eV": 1.21, "band_gap_with_spin_orbit_eV": 1.14, "gap_type": "direct", "valence_top_at": "Γ", "conduction_bottom_at": "Γ", "bowing_at_this_x_eV": 1.29, "end_members_gaps_in_this_structure_eV": {"HgS": 0.39, "MgS": 4.57}, "mixing_energy_meV_per_atom": 6.0, "interaction_parameter_eV_per_shared_site": 0.063, "formation_energy_eV_per_atom": -0.56, "density_g_per_cm3": 6.3, "volume_Å3_per_atom": 24.74, "volume_above_vegards_law_percent": -0.2, "mean_nearest_neighbour_distances_Å": {"Hg–S": 2.55, "Mg–S": 2.45}}, "ground_state": {"method": "r²SCAN+rVV10", "program": "dft", "energy_above_hull_meV_per_atom": 52}, "notes_on_the_results": {"notes": ["The gap with spin–orbit coupling is HSE06's, less the 0.07 eV that the coupling takes from r²SCAN+rVV10's gap in this cell.", "Among measured and predicted phases the hull is of HgS (P3_221) and MgS (Fm-3m), and lies 46 meV per atom below the end members in this structure, from which the mixing energy is taken.", "The structure is the supercell's average, in HgS's symmetry, and the atoms lie up to 0.16 Å from its sites. A learned potential took the relaxation's first steps, and DFT finished it."]}, "run_times": {"this_property": ["r²SCAN+rVV10 single point, 4 runs (2 atoms): from 3 s (6×6×6 k-mesh, spin-polarised) to 6 s (1,024 k-points, spin-polarised, light settings) on 4 vCPUs (AMD EPYC), summing to 18 s.", "r²SCAN+rVV10 relaxation, 2 runs (2 atoms, 4 steps): 6 s (16×16×16 k-mesh) and 7 s (12×12×12 k-mesh) on 4 vCPUs (AMD EPYC).", "r²SCAN+rVV10 single point with band energies, 3 runs (2 atoms, 1,024 k-points): from 5 s (bands at 145 k-points) to 5 s (bands at 2 k-points) on 4 vCPUs (AMD EPYC), summing to 15 s.", "r²SCAN+rVV10 single point with density of states (2 atoms, 14×14×14 k-mesh): 4 s on 4 vCPUs (AMD EPYC).", "r²SCAN+rVV10+SOC single point with density of states (2 atoms, 14×14×14 k-mesh): 7 s on 16 vCPUs (AMD EPYC).", "r²SCAN+rVV10+SOC single point with band energies, 2 runs (2 atoms, 14×14×14 k-mesh): 7 s (with a search for the band edges over many further k-points) and 8 s (bands at 7 k-points) on 4 vCPUs (AMD EPYC).", "The learned potential PET-MAD, first guess at the structure, which DFT may not use (2 atoms): 10 s on 4 vCPUs (Intel Xeon).", "r²SCAN+rVV10 single point, 5 runs (2 atoms): from 4 s (1,024 k-points) to 11 s (440 k-points) on 4 vCPUs (Intel Xeon), summing to 35 s.", "r²SCAN+rVV10 relaxation, 3 runs (2 atoms): from 5 s (5×5×5 k-mesh, 2 steps) to 7 s (5×5×5 k-mesh, 5 steps) on 4 vCPUs (Intel Xeon), summing to 19 s.", "r²SCAN+rVV10 relaxation (110 atoms, 2×2×2 k-mesh, 4 steps): 3.6 min on 16 vCPUs (Intel Xeon).", "r²SCAN+rVV10 single point with band energies, 4 runs (2 atoms): from 3 s (6×6×6 k-mesh, bands at 9 k-points) to 6 s (55 k-points, bands at 2 k-points) on 4 vCPUs (Intel Xeon), summing to 19 s.", "r²SCAN+rVV10 single point with band energies (110 atoms, 1 k-point, bands at 1 k-point): 36 s on 16 vCPUs (Intel Xeon).", "The learned potential PET-MAD, relaxations of the shaken end members, with the choice of their supercell (110 atoms): 61 s on 4 vCPUs (AMD EPYC).", "HSE06 single point with band energies, 4 runs (2 atoms, bands at 2 k-points): from 5 s (5×5×5 k-mesh) to 16 s (55 k-points) on 16 vCPUs (Intel Xeon), summing to 38 s.", "icet and the learned potential PET-MAD, search for a special quasirandom structure, and its relaxation to start DFT from (110 atoms): 47 s on 4 vCPUs (Intel Xeon).", "r²SCAN+rVV10+SOC single point with band energies, 2 runs (2 atoms, 55 k-points, bands at 2 k-points): 8 to 10 s each on 4 vCPUs (Intel Xeon).", "r²SCAN+rVV10+SOC single point with band energies (110 atoms, 1 k-point, bands at 1 k-point): 84 s on 16 vCPUs (AMD EPYC).", "HSE06 single point with unfolded bands (110 atoms, 1 k-point, bands at 1 k-point): 26 min on 32 vCPUs (Intel Xeon).", "Together these used 16 vCPU-hours.", "Of these, the runs added for a random alloy's supercell (methods run: r²SCAN+rVV10, a learned potential, HSE06, r²SCAN+rVV10+SOC) used 16 vCPU-hours.", "A calculation may also rest on runs that weren't added for it.", "Its runs, timed or not, include those on its pure end members."]}}